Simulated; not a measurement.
{"formula": "SrYIn", "space_group": "I4/mmm", "property": "relaxed structure and formation energy", "method": {"name": "r²SCAN", "program": "dft", "known_error": "On alloys and other crystals with few anions or none in our tests, it missed measured formation enthalpies by 0.05 eV per atom and volumes by 1.5% on average. Its competing phases and elements may have used any of our builds. Put on one zero, their energies agreed within 0.13 meV per atom in nine of ten, but about one magnetic run in fifty ended in another state."}, "notes": ["The hull is built from a list of measured and predicted phases of these elements, in the same method. Most of those were relaxed by a learned potential and then loosely by DFT, which in a few left the potential's cell as it was.", "In our tests the cohesive energies of 22 transition metals missed by 0.4 eV per atom on average, and a compound carries its elements' errors in proportion.", "The states at the Fermi level are averaged over about 0.1 eV.", "The formation energy is relative to fcc Sr (ferromagnetic in r²SCAN, unlike the real metal; the moments lower that metal by about 8 meV per Sr atom), hcp Y (ferromagnetic in r²SCAN, unlike the real metal; the moments lower that metal by about 40 meV per Y atom) and tetragonal In.", "Our list of phases has no other structure of this formula, so none was compared."], "structure": {"cell": {"a": 5.196, "c": 15.947}, "sites": [["Sr", "4e", 0, 0, 0.1766], ["Y", "4c", 0, 0.5, 0], ["In", "4e", 0, 0, 0.3874]], "relaxed_in": "r²SCAN", "before_relaxation": {"source": "a calculated one from the Alexandria database", "space_group": "I4/mmm", "cell": {"a": 5.147, "c": 16.178}, "sites": [["Sr", "4e", 0, 0, 0.1754], ["Y", "4c", 0, 0.5, 0], ["In", "4e", 0, 0, 0.3851]]}}, "values": {"formation_energy_eV_per_atom": -0.418, "energy_above_hull_meV_per_atom": 63, "cohesive_energy_eV_per_atom": 3.19, "band_gap_eV": 0.0, "states_at_fermi_level_per_eV_per_atom": 0.24, "unenhanced_sommerfeld_coefficient_mJ_per_K2_per_mol_of_atoms": 0.56, "density_g_per_cm3": 4.5, "volume_Å3_per_atom": 35.87, "magnetic_order": "none", "dimensions_of_bonding": 3, "is_polar": false, "nearest_neighbours_Å": {"Y–In": 3.16, "Sr–In": 3.36}, "neighbours": {"Sr": "5 In (1 at 3.36 and 4 at 3.81 Å), 4 Y at 3.83 Å and 4 Sr at 4.36 Å", "Y": "4 In at 3.16 Å, 4 Y at 3.67 Å and 4 Sr at 3.83 Å [distorted cuboctahedron]", "In": "4 Y at 3.16 Å, 5 Sr (1 at 3.36 and 4 at 3.81 Å) and 1 In at 3.59 Å"}, "lowest_mixture_of_other_formulas": [{"formula": "Y3In2", "space_group": "I4/mcm", "share_of_atoms": 0.556, "formation_energy_eV_per_atom": -0.592, "structure_is_by_analogy": true}, {"formula": "Sr28In11", "space_group": "Imm2", "share_of_atoms": 0.394, "formation_energy_eV_per_atom": -0.388, "structure_is_from": "the Materials Project"}, {"formula": "Sr", "share_of_atoms": 0.051}], "energy_above_that_mixture_meV_per_atom": 63}, "notes_on_the_results": {"notes": ["DFT reaches this structure both by itself and after a learned potential has taken the relaxation's first steps. No distortion of lower symmetry was looked for, except any that an order of spins or orbitals brings, so the crystal may be unstable against one.", "No lower state came from starting with parallel or opposed spins.", "It has no gap, as the valence and conduction bands overlap, by at least 0.29 eV."]}, "run_times": {"relaxation_and_ground_state": ["The learned potential PET-MAD, first guess at the structure, which DFT may not use (6 atoms): 12 s on 4 vCPUs (Intel Xeon).", "r²SCAN single point, 11 runs: from 5 s (6 atoms, 147 k-points, light settings) to 20 s (12 atoms, 100 k-points, spin-polarised, light settings) on 4 vCPUs (Intel Xeon), summing to 2.0 min.", "r²SCAN single point, 2 runs (12 atoms, 128 k-points, spin-polarised, light settings): 12 to 19 s each on 16 vCPUs (Intel Xeon).", "r²SCAN relaxation, 3 runs (6 atoms): from 9 s (392 k-points, 5 steps) to 27 s (243 k-points, spin-polarised, 10 steps) on 16 vCPUs (Intel Xeon), summing to 59 s.", "r²SCAN relaxation, 2 runs (6 atoms): 10 s (64 k-points, 3 steps) and 22 s (200 k-points, 5 steps) on 4 vCPUs (Intel Xeon).", "r²SCAN single point with band energies, 3 runs (6 atoms, 243 k-points): from 12 s (bands at 15 k-points) to 18 s (bands at 111 k-points) on 4 vCPUs (Intel Xeon), summing to 43 s.", "r²SCAN single point with band energies (6 atoms, 243 k-points, bands at 349 k-points): 8 s on 16 vCPUs (Intel Xeon).", "Together these used 40 vCPU-minutes."]}}